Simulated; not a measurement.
{"material": "amorphous SiO₂/largely crystalline HfO₂ with an oxide layer of 75% Nb and 25% Dy", "family": "dipole layers between amorphous silica and largely crystalline hafnia", "design": {"dopant": "Dy", "codopant": "Nb", "share": 75}, "added_cations_1e14_per_cm2": {"Dy": 1.81, "Nb": 5.44}, "method": "Learned potentials made this structure. NEP89 quenched the two films, and PET-MAD relaxed them, and then, with every mass set to 25 u, melted the middle of the stack at 5000 K, held it at 3200 K for 4.5 ps, cooled it to 1400 K in 9 ps and then to 100 K, and relaxed it. r²SCAN in our DFT code at 500 eV (PAW, Γ point, dipole correction) then relaxed it for up to 12 steps, towards 0.12 eV/Å. Atoms tagged 0 stayed where the potentials put them, and those tagged 2 moved as one body. The undoped stacks' and crystalline oxides' values were calculated beforehand in our DFT code, with the same PAW files. A threshold shift is the vacuum step of a blank, which is the same stack with a layer of HfO₂, less this stack's. The learned potential is poor for open 4f shells, so it melted Y in place of Dy, and only the DFT relaxation tells the two apart. There Dy is trivalent, with its 4f electrons held in the core, so their levels are left out of the gap.", "check_against_measurements": "This method missed its check: for six elements, differences between mean shifts were 0.32 V off, where 0.25 was allowed and predicting no change gives 0.44. That supports a large change's direction, and not its size. The other quantities are unchecked. Measured with Dy alone, in other stacks: about −0.25 V from a 1 nm cap, of which an unknown share reached the interface (Van Elshocht et al., Journal of Vacuum Science and Technology B 27, 209, 2009). No measured shift was compared for Nb.", "limits": "There is no silicon channel, gate metal or fixed charge, and the layer was put at the interface by hand. The potentials have no explicit long-range electrostatics. PET-MAD's energies favour large dipoles more than r²SCAN's do, so it probably exaggerates differences between layers. The slab's free faces can set its gap. The melt's height is fixed by an assumed volume for each oxide, which the added thickness mostly repeats.", "note": "This is one small glass. Its step scatters from glass to glass by 0.6 to 1.2 V, depending on the layer, so only the mean of many is a prediction. A state's shares are as our DFT code divides it among the atoms, and another division would give other shares.", "caution": "Some of these results are doubtful; see the notes after them.", "zero_of_the_shifts": "The blank only adds HfO₂ to HfO₂, which should shift nothing, yet its vacuum step lies 0.26 ± 0.05 V from that of the stack with no layer, for an unknown cause. So the zero of these shifts is unsure by about that much, and those from the blank were mostly more negative than the measured ones. This layer's mean shift is negative from the blank and positive from the stack with no layer, so the calculation doesn't show which way it moves a threshold.", "threshold_shift_of_all_cells_V": {"mean": -0.151, "standard_error": 0.07, "cells": 128, "mean_from_the_stack_with_no_layer": 0.113}, "r2SCAN": {"vacuum_step_hafnia_less_silica_eV": -0.986, "slab_gap_eV": 3.398, "highest_filled_state_shares": {"O": 0.95, "Si": 0.0, "Hf": 0.04, "Dy": 0.0, "Nb": 0.0}, "lowest_empty_state_shares": {"O": 0.32, "Si": 0.03, "Hf": 0.0, "Dy": 0.01, "Nb": 0.64}, "threshold_shift_V": 0.07, "largest_force_left_eV_per_angstrom": 0.044, "dopants": {"Dy": {"effective_coordination_number": 5.27, "oxygen_bond_angstrom": 2.259, "share_of_its_oxygens_on_Si": 0.09, "share_of_its_oxygens_on_Hf": 0.64}, "Nb": {"effective_coordination_number": 4.64, "oxygen_bond_angstrom": 1.915, "share_of_its_oxygens_on_Si": 0.36, "share_of_its_oxygens_on_Hf": 0.4}}, "Si_O_Si_bridges": 43, "oxygens_on_one_Si": 10, "O_O_bonds": 0}, "structure_from_the_learned_potentials": {"cell_angstrom": [10.5, 10.5, 30.0], "elements": "O O O O O O O O O O Si O O Si O Si O Si Si Si O O Si O Si Si O O O O O O O O O Si Si Si Si O O O O Si Si Si Si O O O O O O Si O Si Si Si O Si Si O O O Si O O O O O O O O O Hf O O Hf O O O O Hf Hf O Hf Hf O O O O O O O Hf Hf Hf O O O Hf O O O O Hf O O O O O Hf Hf O O O O Hf O O O Hf Hf O O Hf Hf O O O Hf O Hf O O Hf Hf O Hf O Hf O O O Dy Dy O O O Nb O O O Nb O O O O Nb O O Nb O O Nb O O Nb O O", "tags": "11111101011001100110110011000111111010000000110010101101010001010100000021221212222211112112111112211221111222121222221121212211222221111121221111111111111111111111111111", "positions_angstrom": [[0.922, 5.157, 13.278], [4.416, 3.847, 12.483], [9.816, 9.99, 11.197], [1.372, 0.528, 10.157], [10.021, 4.978, 11.139], [0.643, 0.922, 15.718], [4.453, 9.65, 7.013], [0.547, 8.748, 16.235], [8.537, 1.467, 6.564], [8.386, 7.012, 10.974], [3.748, 5.203, 11.865], [7.376, 3.233, 5.252], [0.946, 4.693, 7.253], [3.863, 2.326, 12.627], [5.588, 10.483, 10.783], [6.876, 3.673, 9.175], [5.668, 2.308, 6.776], [5.14, 10.134, 12.34], [1.703, 2.068, 10.524], [7.638, 4.477, 6.292], [7.559, 4.662, 10.24], [6.959, 2.111, 9.699], [7.037, 1.801, 6.037], [3.736, 7.984, 9.072], [1.08, 9.869, 15.23], [10.478, 10.301, 9.759], [4.227, 7.091, 6.665], [0.634, 2.072, 6.845], [2.06, 8.692, 7.147], [0.378, 7.709, 12.166], [2.275, 4.861, 11.254], [4.426, 5.745, 10.536], [6.372, 9.447, 13.15], [0.761, 2.79, 11.671], [9.899, 6.836, 14.369], [10.15, 5.696, 7.277], [0.713, 6.757, 13.47], [1.544, 3.213, 7.583], [5.978, 0.838, 9.424], [6.539, 0.26, 5.66], [0.088, 8.867, 8.979], [5.784, 6.479, 8.642], [7.687, 3.846, 7.791], [4.573, 2.698, 7.902], [3.558, 7.776, 13.739], [4.921, 7.101, 9.853], [0.469, 8.68, 7.397], [9.09, 5.178, 6.152], [5.806, 7.818, 11.022], [5.279, 3.87, 8.817], [3.904, 6.395, 12.948], [10.352, 9.984, 6.621], [3.161, 1.995, 11.208], [10.162, 9.136, 12.532], [9.738, 0.863, 8.752], [0.835, 4.41, 11.836], [5.798, 6.813, 7.035], [8.87, 5.639, 10.246], [4.536, 1.378, 8.858], [9.944, 0.983, 7.151], [3.575, 8.362, 7.483], [4.418, 4.806, 15.784], [6.461, 5.6, 6.206], [9.772, 6.37, 17.158], [6.073, 9.755, 6.876], [4.909, 1.134, 12.95], [9.519, 5.755, 8.77], [6.605, 8.215, 6.724], [3.15, 3.108, 7.242], [6.627, 10.364, 8.292], [1.504, 2.949, 9.17], [10.481, 7.232, 6.88], [4.471, 1.533, 22.931], [2.699, 10.067, 15.346], [0.969, 8.254, 24.321], [0.966, 9.508, 22.738], [2.757, 8.192, 20.676], [6.218, 5.669, 23.22], [3.226, 1.336, 17.141], [0.971, 6.782, 22.933], [6.217, 4.295, 24.691], [7.965, 9.51, 22.738], [9.718, 5.671, 23.221], [4.47, 3.002, 24.322], [4.471, 0.177, 18.991], [2.756, 1.695, 19.351], [0.886, 4.059, 20.628], [7.817, 5.142, 18.978], [7.968, 6.785, 22.93], [4.247, 7.76, 15.23], [2.772, 0.252, 21.06], [0.972, 4.256, 22.741], [6.08, 0.192, 21.093], [1.24, 0.28, 19.046], [6.522, 6.591, 19.176], [7.786, 9.512, 20.543], [1.117, 9.474, 20.548], [2.72, 1.855, 24.748], [2.718, 4.296, 24.699], [8.258, 8.077, 19.128], [6.076, 1.619, 19.225], [9.714, 1.856, 24.748], [2.72, 7.106, 24.748], [8.229, 7.957, 16.17], [6.898, 2.512, 17.625], [8.113, 4.168, 20.651], [9.726, 5.331, 21.205], [6.218, 9.546, 24.696], [7.969, 1.538, 22.922], [4.469, 6.784, 22.929], [0.619, 8.137, 19.056], [9.716, 0.42, 23.221], [4.454, 4.256, 20.58], [6.217, 7.104, 24.747], [9.718, 7.106, 24.747], [4.474, 9.509, 22.736], [4.466, 4.257, 22.74], [2.718, 0.42, 23.221], [2.695, 5.481, 21.017], [2.358, 5.987, 17.254], [0.968, 1.533, 22.938], [4.427, 9.378, 20.612], [4.47, 8.254, 24.32], [7.8, 0.54, 19.302], [2.719, 9.547, 24.689], [7.968, 3.004, 24.317], [2.48, 6.714, 19.228], [6.047, 8.226, 20.386], [7.968, 4.262, 22.735], [6.223, 1.853, 24.745], [7.968, 8.254, 24.322], [9.717, 4.298, 24.692], [6.221, 0.417, 23.22], [9.118, 10.079, 17.317], [9.73, 10.212, 20.945], [0.508, 4.622, 17.325], [4.002, 9.801, 16.959], [5.794, 10.08, 16.399], [0.968, 3.006, 24.325], [8.079, 1.708, 15.208], [2.719, 5.668, 23.225], [9.713, 9.547, 24.693], [9.66, 2.841, 20.463], [6.212, 5.484, 21.062], [9.836, 1.335, 18.788], [7.635, 10.003, 15.409], [3.623, 8.218, 18.112], [3.896, 9.088, 12.774], [7.243, 6.639, 13.688], [9.691, 8.33, 17.644], [8.702, 8.906, 13.194], [0.526, 9.873, 13.691], [9.533, 3.098, 17.561], [4.243, 6.289, 16.62], [1.264, 2.954, 18.755], [1.695, 3.578, 16.072], [6.403, 2.957, 20.631], [7.211, 4.776, 15.671], [7.283, 7.804, 12.349], [9.644, 4.515, 15.633], [4.42, 5.772, 19.12], [2.243, 1.935, 15.648], [5.978, 6.739, 17.294], [0.86, 5.435, 19.176], [8.059, 3.168, 16.297], [2.681, 2.966, 20.915], [4.412, 2.871, 19.072], [8.56, 6.146, 15.508], [2.84, 2.246, 13.888], [1.98, 7.538, 14.105]]}, "structure_after_r2SCAN": {"cell_angstrom": [10.5, 10.5, 30.0], "elements": "O O O O O O O O O O Si O O Si O Si O Si Si Si O O Si O Si Si O O O O O O O O O Si Si Si Si O O O O Si Si Si Si O O O O O O Si O Si Si Si O Si Si O O O Si O O O O O O O O O Hf O O Hf O O O O Hf Hf O Hf Hf O O O O O O O Hf Hf Hf O O O Hf O O O O Hf O O O O O Hf Hf O O O O Hf O O O Hf Hf O O Hf Hf O O O Hf O Hf O O Hf Hf O Hf O Hf O O O Dy Dy O O O Nb O O O Nb O O O O Nb O O Nb O O Nb O O Nb O O", "tags": "11111101011001100110110011000111111010000000110010101101010001010100000021221212222211112112111112211221111222121222221121212211222221111121221111111111111111111111111111", "positions_angstrom": [[0.765, 5.247, 13.277], [4.349, 3.943, 12.52], [9.632, 10.041, 11.08], [1.323, 0.542, 10.228], [9.947, 5.038, 11.142], [0.205, 1.121, 15.481], [4.453, 9.65, 7.013], [0.114, 8.958, 16.072], [8.537, 1.467, 6.564], [8.27, 7.069, 10.867], [3.67, 5.29, 11.893], [7.376, 3.233, 5.252], [0.946, 4.693, 7.253], [3.773, 2.426, 12.62], [5.567, 10.533, 10.796], [6.876, 3.673, 9.175], [5.668, 2.308, 6.776], [4.984, 10.213, 12.313], [1.647, 2.101, 10.542], [7.638, 4.477, 6.292], [7.533, 4.673, 10.235], [6.965, 2.11, 9.687], [7.037, 1.801, 6.037], [3.736, 7.984, 9.072], [0.696, 10.069, 15.085], [10.459, 10.308, 9.742], [4.227, 7.091, 6.665], [0.634, 2.072, 6.845], [2.06, 8.692, 7.147], [0.181, 7.766, 12.052], [2.196, 4.939, 11.291], [4.389, 5.745, 10.546], [6.153, 9.477, 13.164], [0.696, 2.849, 11.661], [9.663, 6.98, 14.254], [10.15, 5.696, 7.277], [0.493, 6.848, 13.392], [1.544, 3.213, 7.583], [5.978, 0.838, 9.424], [6.539, 0.26, 5.66], [0.088, 8.867, 8.979], [5.784, 6.479, 8.642], [7.687, 3.846, 7.791], [4.573, 2.698, 7.902], [3.333, 7.926, 13.653], [4.874, 7.078, 9.827], [0.469, 8.68, 7.397], [9.09, 5.178, 6.152], [5.683, 7.914, 10.947], [5.279, 3.87, 8.817], [3.778, 6.541, 12.911], [10.352, 9.984, 6.621], [3.124, 2.086, 11.178], [9.969, 9.193, 12.408], [9.738, 0.863, 8.752], [0.754, 4.47, 11.85], [5.798, 6.813, 7.035], [8.817, 5.68, 10.222], [4.536, 1.378, 8.858], [9.944, 0.983, 7.151], [3.575, 8.362, 7.483], [3.978, 5.03, 15.7], [6.461, 5.6, 6.206], [9.289, 6.574, 16.962], [6.073, 9.755, 6.876], [4.797, 1.214, 12.945], [9.519, 5.755, 8.77], [6.605, 8.215, 6.724], [3.15, 3.108, 7.242], [6.627, 10.364, 8.292], [1.504, 2.949, 9.17], [10.481, 7.232, 6.88], [3.902, 1.836, 22.673], [2.303, 10.283, 15.21], [0.4, 8.557, 24.062], [0.397, 9.811, 22.479], [2.198, 8.474, 20.467], [5.649, 5.972, 22.962], [2.745, 1.584, 16.96], [0.402, 7.085, 22.675], [5.648, 4.597, 24.432], [7.396, 9.813, 22.48], [9.15, 5.974, 22.962], [3.902, 3.305, 24.064], [3.937, 0.442, 18.778], [2.211, 1.965, 19.13], [0.323, 4.328, 20.388], [7.297, 5.403, 18.746], [7.399, 7.088, 22.672], [3.926, 8.019, 15.17], [2.217, 0.537, 20.813], [0.403, 4.559, 22.482], [5.524, 0.488, 20.84], [0.707, 0.538, 18.792], [6.046, 6.882, 18.978], [7.232, 9.805, 20.297], [0.569, 9.754, 20.305], [2.152, 2.158, 24.49], [2.149, 4.598, 24.441], [7.751, 8.344, 18.907], [5.524, 1.891, 18.995], [9.145, 2.159, 24.49], [2.152, 7.409, 24.49], [7.811, 8.178, 15.904], [6.37, 2.795, 17.422], [7.573, 4.421, 20.408], [9.164, 5.617, 20.946], [5.649, 9.849, 24.438], [7.4, 1.84, 22.664], [3.9, 7.087, 22.671], [0.094, 8.373, 18.851], [9.147, 0.723, 22.963], [3.909, 4.54, 20.319], [5.648, 7.406, 24.489], [9.15, 7.408, 24.488], [3.906, 9.812, 22.477], [3.897, 4.56, 22.481], [2.149, 0.723, 22.962], [2.158, 5.778, 20.762], [1.84, 6.239, 17.045], [0.399, 1.835, 22.679], [3.873, 9.635, 20.377], [3.901, 8.557, 24.062], [7.244, 0.798, 19.033], [2.15, 9.85, 24.431], [7.4, 3.307, 24.058], [1.905, 6.996, 19.015], [5.514, 8.523, 20.16], [7.4, 4.565, 22.476], [5.654, 2.156, 24.487], [7.399, 8.557, 24.063], [9.148, 4.6, 24.434], [5.652, 0.72, 22.962], [8.638, 10.296, 17.1], [9.178, 10.508, 20.666], [0.043, 4.826, 17.099], [3.581, 10.032, 16.802], [5.383, 10.386, 16.315], [0.4, 3.308, 24.067], [7.567, 1.961, 15.015], [2.151, 5.97, 22.967], [9.145, 9.85, 24.435], [9.114, 3.107, 20.215], [5.646, 5.775, 20.812], [9.287, 1.567, 18.561], [7.169, 10.257, 15.242], [3.123, 8.484, 17.964], [3.684, 9.222, 12.664], [7.035, 6.659, 13.473], [9.186, 8.537, 17.418], [8.494, 9.019, 13.035], [0.318, 9.994, 13.508], [9.013, 3.341, 17.359], [3.776, 6.498, 16.548], [0.73, 3.217, 18.512], [1.235, 3.791, 15.83], [5.847, 3.242, 20.387], [6.751, 5.062, 15.521], [7.15, 7.896, 12.21], [9.176, 4.689, 15.394], [3.883, 6.022, 18.823], [1.81, 2.145, 15.456], [5.524, 7.055, 17.124], [0.317, 5.685, 18.941], [7.552, 3.418, 16.103], [2.131, 3.254, 20.679], [3.861, 3.14, 18.842], [8.161, 6.339, 15.271], [2.667, 2.385, 13.8], [1.762, 7.648, 13.984]]}, "notes_on_the_results": {"known_limit": "Where our DFT code holds a lanthanide's 4f shell in the core, it uses pslibrary's PAW files with an added f projector. That projector was set by agreement with VASP, so a repeat in VASP isn't wholly independent. "}, "run_times": ["melt and quench of 2 cells with the learned potential PET-MAD, 64 runs (170 atoms): 2,602 to 6,623 s each on 4 vCPUs (AMD EPYC, Intel Xeon).", "r²SCAN relaxation in our DFT code, 128 runs (170 atoms): 112 to 731 s each on 16 vCPUs (AMD EPYC, Intel Xeon).", "HSE06 single point in our DFT code, 4 runs (170 atoms): 587 to 910 s each on 16 vCPUs (AMD EPYC, Intel Xeon)."]}